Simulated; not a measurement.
{"formula": "Ba2Sr3CaS6", "space_group": "C2/m", "property": "spin–orbit splittings at the band edges", "method": {"name": "r²SCAN with spin–orbit coupling", "program": "dft", "known_error": "In our tests on 11 semiconductors with no atom heavier than tellurium, r²SCAN's split-off energies were typically 5% under the measured ones (in Carrier and Wei, arXiv:cond-mat/0403409), while its gaps are usually too narrow, and its spin splittings have had only one test against measurement (Sakano et al., arXiv:1205.3005)."}, "notes": ["The bands, and so the gap, were made self-consistent with spin–orbit coupling, with no atom moved.", "The crystal has an inversion, which with time reversal keeps every level twofold, so no band's spins are split.", "Coordinates of k are in the reciprocal axes of the conventional cell.", "The remaining notes are on the crystal's structure and ground state.", "The gap in r²SCAN+rVV10 is typically 20 to 30% too narrow, by our tests."], "values": {"r²SCAN_gap_without_the_coupling_eV": 2.73, "r²SCAN_gap_with_the_coupling_eV": 2.69, "valence_top_at": "Γ", "conduction_bottom_at": "zone-boundary point k = (0, 1, 0)", "valence_split_off_energy_eV": 0.12, "valence_spin_splitting_meV": 0, "valence_spin_splitting_coefficient_α_eV_Å": 0, "conduction_spin_splitting_meV": 0, "conduction_spin_splitting_coefficient_α_eV_Å": 0}, "structure": {"cell": {"a": 7.473, "b": 12.942, "c": 7.46, "beta": 109.53}, "sites": [["Ba", "4g", 0, 0.1667, 0], ["Sr", "2c", 0, 0, 0.5], ["Sr", "4h", 0, 0.3332, 0.5], ["Ca", "2b", 0, 0.5, 0], ["S", "4i", 0.2681, 0, 0.2525], ["S", "8j", 0.2442, 0.3412, 0.2561]], "relaxed_in": "r²SCAN+rVV10", "starting_structure": "a calculated one from the Alexandria database"}, "ground_state": {"method": "r²SCAN+rVV10", "program": "dft", "energy_above_hull_meV_per_atom": 36, "magnetic_order": "none"}, "notes_on_the_results": {"notes": ["Without the coupling, the valence edge at Γ has three levels within 8.6 meV. With it, the second pair of levels there lies 5.5 meV lower than the first, and the third 120 meV lower. That fits one threefold level which the crystal field has split, with a split-off energy of 117 meV, though the levels' orbitals weren't examined.", "Without the coupling, the conduction edge isn't a threefold level that lies clear of the other bands, so it gets no split-off energy."]}, "run_times": {"this_property": ["r²SCAN single point, 2 runs (12 atoms): 8 s (3×3×3 k-mesh) and 19 s (5×5×5 k-mesh) on 4 vCPUs (AMD EPYC).", "r²SCAN single point with band energies (12 atoms, 3×3×3 k-mesh, bands at 77 k-points): 10 s on 16 vCPUs (AMD EPYC).", "r²SCAN single point with band energies (12 atoms, 3×3×3 k-mesh, bands at 18 k-points): 13 s on 4 vCPUs (AMD EPYC).", "r²SCAN+SOC single point with band energies (12 atoms, 3×3×3 k-mesh, with a search for the band edges over many further k-points): 10 s on 16 vCPUs (AMD EPYC).", "Together these used 8.0 vCPU-minutes."]}}